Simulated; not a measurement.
{"formula": "RbAlCrF6", "space_group": "Imma", "property": "a calculation that gave no result", "of": {"calculation": "magnetocrystalline anisotropy", "settings": {"functional": "r2SCAN", "self-consistent": false}}, "method": {"name": "magnetocrystalline anisotropy, for the crystal as relaxed in r²SCAN+U (U = 1 eV on Cr)", "program": "dft"}, "notes": ["The remaining notes are on the crystal's structure and ground state.", "In our tests on five chlorides and bromides, the gap in r²SCAN with a U was up to 1.5 eV too narrow. We have tested no fluoride, whose gap may be several eV too narrow.", "r²SCAN+U can choose the wrong magnetic order, or give one to a crystal that really has none."], "caution": "The crystal's structure or ground state is in some doubt; see the notes after the results.", "structure": {"cell": {"a": 7.098, "b": 7.209, "c": 10.043}, "sites": [["Rb", "4e", 0, 0.25, 0.6488], ["Al", "4a", 0, 0, 0], ["Cr", "4c", 0.25, 0.25, 0.25], ["F", "4e", 0, 0.25, 0.3357], ["F", "4e", 0, 0.25, 0.9869], ["F", "16j", 0.1785, 0.0103, 0.1264]], "relaxed_in": "r²SCAN+U (U = 1 eV on Cr)", "starting_structure": "a calculated one from the Alexandria database"}, "ground_state": {"method": "r²SCAN+U", "program": "dft", "energy_above_hull_meV_per_atom": 10, "magnetic_order": "ferromagnetic", "kind_of_order_is_decided_in_this_method": false}, "notes_on_the_results": {"notes": ["The anisotropy is not settled, since spin–orbit coupling cants the spins or mixes the levels too strongly for second variation to hold. Second variation gives K = 0.074 MJ/m³, which isn't given as a value. Spin–orbit coupling is added to the collinear state by second variation. In r²SCAN the spin moments within atomic spheres are Cr 3.13 μB. This calculation leaves out the U, so its moments and gap differ from the ground state's. The net spin moment gives μ₀M = 0.36 T. Without spin–orbit coupling, and on a rough k-mesh, the gap is about 1.1 eV. The finest k-mesh has 384 points, with 144 empty bands and a smearing of 0.05 eV.", "The remaining notes are on the crystal's structure and ground state.", "The lowest calculated mixture of competing phases rests on the fitted energy of Cr, with which that metal's compounds are usually off by 0.1 eV for each of its atoms, and seldom by over 0.3. Alloys and other metal-rich compounds of Cr are left out in r²SCAN+U, and one of them might lower the mixture.", "The magnetic order is undecided, since the lowest states are too close to rank with confidence.", "The gap depends on the order: in r²SCAN+U and on the same k-points, another state, with opposed spins and no net moment, has a gap that is 0.05 eV wider."]}, "run_times": {"this_calculation": ["r²SCAN single point with force-theorem magnetic anisotropy (18 atoms, 48 k-points, spin-polarised): 90 s on 4 vCPUs (Intel Xeon).", "r²SCAN single point with force-theorem magnetic anisotropy (18 atoms, 48 k-points, 384-point k-mesh for the non-self-consistent bands, spin-polarised): 97 s on 16 vCPUs (Intel Xeon).", "pymatgen, Ewald sums of magnetic dipoles: 1 s on 4 vCPUs (Intel Xeon).", "Together these used 32 vCPU-minutes."]}}